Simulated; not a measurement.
{"formula": "Y6Au2TeSe3", "space_group": "C2/m", "property": "Mössbauer parameters", "of": {"nucleus": "197Au"}, "method": {"name": "r²SCAN+rVV10", "program": "dft", "known_error": "Those of linear gold(I) were 11 to 38% too small, and those of square-planar gold(III) up to 1.9 mm/s off, most of all where the measured one is near zero."}, "notes": ["Spin–orbit coupling is left out, which can move the gradients at and beside Au and Te. In our tests it moved some heavy elements' by next to nothing, and Bi's in Bi₂Se₃ by over half.", "The line was fitted to shifts from −1.47 to +2.45 mm/s, so one outside that range may be further off."], "structure": {"cell": {"a": 18.485, "b": 4.04, "c": 8.51, "beta": 107.52}, "sites": [["Y", "4i", 0.1611, 0, 0.6031], ["Y", "4i", 0.176, 0, 0.1172], ["Y", "4i", 0.4896, 0, 0.728], ["Au", "4i", 0.3211, 0, 0.6317], ["Te", "2a", 0, 0, 0], ["Se", "2c", 0, 0, 0.5], ["Se", "4i", 0.3413, 0, 0.1463]], "relaxed_in": "r²SCAN+rVV10", "starting_structure": "a calculated one from the Alexandria database"}, "values": {"sites": {"Au": {"isomer_shift_mm_per_s": null, "quadrupole_splitting_mm_per_s": -2.95, "Vzz_1e21_V_per_m2": -26.4, "asymmetry": 0.56, "Vzz_axis": "at 45° to its shortest bond (to Y)"}}}, "ground_state": {"method": "r²SCAN+rVV10", "program": "dft", "energy_above_hull_meV_per_atom": 40, "magnetic_order": "none"}, "notes_on_the_results": {"notes": ["The parameters are for atoms at rest. Velocities are for the γ ray of 77.3 keV. The splitting has the sign of eQVzz, for the ground level's tabulated quadrupole moment Q of +547 mb (Stone, IAEA, INDC(NDS)-0833, 2021).", "At Au the isomer shift comes out as +7.42 mm/s.", "By Löwdin's projections in the DFT code, Au's d orbitals hold 9.54 electrons, and dxy + dx²−y² − (dxz + dyz)/2 − dz² is +0.03, with z along the axis of Vzz. These counts move charge from anions to cations, so they compare only between sites with like neighbours, and to about 0.03 electron. A positive imbalance makes Vzz more positive, but uneven p orbitals, which aren't counted, often outweigh it.", "The isomer shift is against a source in Pt, from the density at the nucleus by a straight line that is fitted to the measured shifts of 12 sites. It misses those by nearly a fifth of their range, so the shift isn't given as a value."]}, "run_times": {"this_property": ["r²SCAN+rVV10 single point with electric field gradients (12 atoms, 648 k-points): 76 s on 16 vCPUs (Intel Xeon).", "r²SCAN+rVV10 single point with electric field gradients on a coarser k-mesh as a check (12 atoms, 288 k-points): 1.7 min on 4 vCPUs (Intel Xeon).", "r²SCAN+rVV10 single point (12 atoms, 288 k-points): 26 s on 16 vCPUs (AMD EPYC).", "Together these used 34 vCPU-minutes."]}}